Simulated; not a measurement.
{"formula": "Ca2SnAs2", "space_group": "P4/mbm", "property": "optical response and colour of a metal", "method": {"name": "r²SCAN+rVV10", "program": "dft", "known_error": "In our tests on 21 metals, its reflectance near 633 nm missed the measured one by 4 percentage points in the median, but by 19 to 28 in copper, TiN and AuAl₂, and in an earlier test by 38 in VN."}, "notes": ["The spectrum is that of independent particles, without local fields or spin–orbit coupling. The free electrons' damping isn't calculated, but taken as 0.1 eV. The transitions between bands are smeared by 0.1 eV, and their lifetimes, which would smooth peaks and dips, are left out.", "The lowest plasmon is taken as the first energy at which ε₁ rises through zero with an ε₂ under 2, or under 5 if that zero is sharp. The strongest peak of energy loss can lie far higher. Over 8 eV ε₁ often grazes zero, so the plasmon can be many eV wide, and another zero could have counted. Its energy hasn't been tested against measurement."], "values": {"unscreened_plasma_energy_of_free_electrons_eV": 3.14, "least_unscreened_plasma_energy_over_polarisations_eV": 2.89, "polarisation_of_plasmon_and_onset": "across c", "lowest_plasmon_eV": 14.35, "interband_onset_eV": null, "reflectance_percent": {"450 nm": 46, "550 nm": 39, "633 nm": 40, "650 nm": 40}, "permittivity_at_633_nm": {"ε1": 3.1, "ε2": 17}, "dip_in_reflectance": {"wavelength_nm": 580, "reflectance_percent": 38}, "interband_ε2": {"0.5 eV": 50, "0.75 eV": 46, "1 eV": 21, "1.25 eV": 16, "1.5 eV": 12, "2 eV": 16, "3 eV": 15, "5 eV": 6.8}, "colour_CIELAB": {"L*": 69, "a*": 2, "b*": -7, "C*": 7}, "sunlight_absorbed_by_an_opaque_piece_percent": 48, "daylight_through_a_10_nm_film_percent": 41, "width_of_hyperbolic_range_eV": 0.0, "absorption_of_a_small_sphere_in_water_um2_per_um3": {"400 to 700 nm": 12, "700 to 1350 nm": 11}, "mean_interband_ε2_from_800_to_2500_nm": 28}, "structure": {"cell": {"a": 7.77, "c": 4.02}, "sites": [["Ca", "4g", 0.1488, 0.6488, 0], ["Sn", "2b", 0, 0, 0.5], ["As", "4h", 0.3403, 0.8403, 0.5]], "relaxed_in": "r²SCAN+rVV10", "starting_structure": "a calculated one from the Alexandria database"}, "ground_state": {"method": "r²SCAN+rVV10", "program": "dft", "energy_above_hull_meV_per_atom": 131, "magnetic_order": "none"}, "notes_on_the_results": {"notes": ["A reflectance is a flat surface's at normal incidence, and the colour is that of its mirror reflection in daylight. They and ε are means over polarisations. The film is free-standing, and the sunlight is AM1.5G. The sphere is far smaller than the wavelength, and a value for a range is a mean over photon energy. The dip is the lowest clear local minimum from 390 to 750 nm, and its place is only rough.", "The crystal is so anisotropic that the film is calculated from the whole tensor of ε, and not from its mean. The film's value is the daylight that passes through flat grains which are much wider than the wavelength, averaged over all their orientations, for unpolarised light that falls face on. A single crystal 10 nm thick would pass 21 to 48%, depending on its orientation. A film whose grains are far smaller than its thickness would pass 34%, by Bruggeman's effective medium. We haven't tested either model of the grains against a measured film, and grains of a size between them can give a value outside both.", "The free electrons' plasma energy is 3.14 eV (3.3 across c and 2.9 along c). The plasmon is given for light polarised across c, where the crystal conducts best. That polarisation's ε₁ first rises through zero at 0.47 eV, but with an ε₂ of 43 that is too damped to count as a plasmon. The lowest zero that is sharp, or has little loss, is the plasmon at 14.35 eV. By axis, the lowest plasmons are: none under 8 eV (a zero at 0.47 eV is too damped) across c and 1.82 eV (a zero at 0.34 eV is too damped) along c.", "Up to 8 eV, the mean ε₂ of the transitions between bands has local peaks of 49 at 0.6 eV and 17 at 1.9 eV. For light polarised across c, the ε₂ of the transitions between bands is already over 1 at 0.3 eV, the lowest energy that is looked at, so no onset is given. A clear window, in which it stays under 1 just above the plasmon, is looked for only where the plasmon lies under 5 eV.", "At 633 nm, by axis, ε is 3.9 + 24i across c and 1.6 + 2.1i along c. Depending on the polarisation, it reflects 54% across c and 11% along c, a contrast of 43 points.", "Between 0.5 and 5 eV, a small sphere of it in water absorbs with its most prominent peak at 1.62 eV, where its cross-section for each volume is 25 μm² per μm³ and ε is −3.1 + 2.7i for the polarisation that absorbs most. By 5 eV that cross-section has risen further, to 69. The sphere's plasmon needs ε₁ near −3.5 and a small ε₂.", "From 2.57 eV to 5.96 eV, ε₁ is negative for one polarisation and positive for another, and that is the widest of several such stretches. But to count as hyperbolic it has to be larger in size than ε₂ in both, and no such range is 0.05 eV wide. Within that stretch it comes nearest at 4.52 eV, where ε is −4.4 + 7.1i across c and 6.0 + 7.2i along c."]}, "run_times": {"this_property": ["r²SCAN+rVV10 single point with independent-particle optics (10 atoms, 252 k-points, 63-point k-mesh for the optics, 154 bands, k·p interpolation between the k-points): 1.9 min on 4 vCPUs (Intel Xeon)."]}}